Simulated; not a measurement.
{"formula": "TlNiAu2O6", "space_group": "C2/c", "property": "orbital make-up of the electronic states", "method": {"name": "r²SCAN+U (U = 2.4 eV on Ni), with Löwdin's projections of the states", "program": "our DFT code", "known_error": "In our tests on eleven compounds of Cr to Ni, VASP's U, which acts on other orbitals than our DFT code's, gave the d states 1 to 9 points more of the valence edge, in one made the lowest empty state another band's, and moved the d states' centre up by up to 0.4 eV and the anion's p down by up to 0.6 in the five where those were compared, while another choice of orbitals often changes a share by 10 to 60% of itself."}, "notes": ["Our DFT code projects the states on free atoms' orbitals, made orthogonal by Löwdin's method, and our own script averages over energy, so counts and shares are approximate.", "A shell's centre is the mean energy of the middle 80% of its filled states, over all its element's atoms, and its marks are the means around their 10% and 90% points. Its count includes its share of the bonds, so a formally empty shell has one too.", "What a shell has below the lowest energy that is counted, as in the 2s bands of N, O and F, is left out, so its count can be short.", "Energies are from the valence-band top, and states are counted down to −12 eV, or −17 for Tl 6s. A shell may have gaps between its marks, so its centre is a mean and needn't be a level. Weight in a distant band can pull a mark far out, and the centre too.", "The U lowers the filled states of the shell that it acts on and raises the empty ones, so these figures depend on its size.", "The shares of the highest filled and the lowest empty state are means over any states that are degenerate with them. Those within 0.3 eV can differ, since a flatter band nearby can outweigh that state.", "The rest of the states lies in shells that aren't named, such as most elements' outer s, or in no orbital, as between the atoms. Most metals' empty p shells aren't projected on, so their neighbours' counts and shares take in part of that weight.", "These states are calculated without spin–orbit coupling, which would split Au 5d and Tl 6p.", "The remaining notes are on the crystal's structure and ground state.", "In our tests on oxides, the gap in r²SCAN with a U missed measured ones by 0.5 eV on average, and was about as often too wide as too narrow.", "r²SCAN+U can choose the wrong magnetic order, or give one to a crystal that really has none."], "caution": "The crystal's structure or ground state is in some doubt; see the notes after the results.", "values": {"filled_shells": {"Tl 6s": {"electrons_per_atom": 0.9, "centre_eV": -5.47, "lower_mark_eV": -7.5, "upper_mark_eV": -2.6}, "Tl 6p": {"electrons_per_atom": 0.7, "centre_eV": -3.83, "lower_mark_eV": -6.9, "upper_mark_eV": -1.2}, "Ni 3d": {"electrons_per_atom": 8.1, "centre_eV": -3.69, "lower_mark_eV": -5.8, "upper_mark_eV": -1.8}, "Au 5d": {"electrons_per_atom": 8.7, "centre_eV": -4.2, "lower_mark_eV": -7.0, "upper_mark_eV": -1.3}, "O 2p": {"electrons_per_atom": 4.9, "centre_eV": -3.49, "lower_mark_eV": -7.0, "upper_mark_eV": -0.9}}, "shares_within_0.3_eV_of_the_valence_band_top_percent": {"O 2p": 63, "Au 5d": 29, "Ni 3d": 2, "Tl 6p": 1, "the rest": 5}, "shares_within_0.3_eV_of_the_conduction_band_bottom_percent": {"O 2p": 58, "Ni 3d": 29, "Au 5d": 7, "Tl 6p": 1, "the rest": 5}, "shares_of_the_highest_filled_state_percent": {"O 2p": 62, "Au 5d": 29, "Ni 3d": 2, "Tl 6s": 1, "the rest": 6}, "shares_of_the_lowest_empty_state_percent": {"O 2p": 54, "Ni 3d": 26, "Au 5d": 9, "Tl 6p": 4, "Tl 6s": 1, "the rest": 7}, "other_spins_edge_below_the_valence_band_top_eV": 0.05, "other_spins_edge_above_the_conduction_band_bottom_eV": 1.01, "top_and_bottom_have_opposite_spins": false}, "structure": {"cell": {"a": 11.969, "b": 7.056, "c": 6.048, "beta": 104.98}, "sites": [["Tl", "4e", 0, 0.1352, 0.25], ["Ni", "4e", 0, 0.6074, 0.25], ["Au", "8f", 0.2493, 0.1411, 0.7615], ["O", "8f", 0.0798, 0.1892, 0.6536], ["O", "8f", 0.0826, 0.4133, 0.1282], ["O", "8f", 0.1933, 0.1116, 0.3121]], "relaxed_in": "r²SCAN+U (U = 2.4 eV on Ni)", "starting_structure": "a calculated one from the Alexandria database"}, "ground_state": {"method": "r²SCAN+U", "program": "our DFT code", "energy_above_hull_meV_per_atom": 61, "magnetic_order": "ferromagnetic"}, "notes_on_the_results": {"notes": ["The remaining notes are on the crystal's structure and ground state.", "The electrons with a U may settle in several states, and this is the lowest that a search found in this cell."]}, "run_times": {"this_property": ["Our DFT code, r²SCAN+U single point with density of states (20 atoms, 5×5×5 k-mesh, 810-point k-mesh for the density of states, spin-polarised): 2.2 min on 16 vCPUs (Intel Xeon)."]}}